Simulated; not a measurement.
{"material": "amorphous Mg₀.₇Si₀.₃O₁.₃ on Si", "family": "amorphous insulators on silicon, germanium and other cubic channels", "design": {"channel": "Si", "host": "Mg", "guest": "Si", "share": 0.3, "nitrogen": 0}, "what": "one periodic stack of amorphous Mg₀.₇Si₀.₃O₁.₃ and Si(001), with two interfaces", "formula": "Mg42O94Si106", "method": "A stack is periodic, with two abrupt interfaces on Si(001), and has no native oxide, interlayer, hydrogen or fixed charge. The insulator has just enough extra anions to take the electrons of the faces' cut bonds. The insulator was melted and quenched between the faces by the learned potential PET-MAD, with every mass set to 25 u, under restraints that keep the channel whole, its back bonds free of anions, the anions apart and the film unpolarised. Then r²SCAN relaxed it for up to about eight steps at one k-point, with the channel's inner planes held, and lined up the two sides by the potentials at their atoms. The insulator's edges are medians over 6 cells of the glass alone, which PET-MAD quenched and r²SCAN relaxed. They are from PBE0 with 1/ε∞ of exact exchange, in one snapshot of PET-MAD's zero-point and 300 K vibrations. The channel's edges are HSE06's at r²SCAN's lattice, with the valence edge raised as spin–orbit coupling raises r²SCAN's. The code is our DFT code, but for the channel's lattice and spin–orbit shift and the glass's ε∞, which are VASP's.", "check_against_measurements": {"summary": "This method failed its check, against internal photoemission from one group on 12 channels and photoemission from seven groups on silicon. Between channels, a change in the insulator's conduction edge over the channel's valence edge was 0.68 eV off (root mean square), where 0.5 was allowed and predicting no change gives 0.70. A change of insulator was 0.69 eV off for electrons, against 0.64, and 0.87 for holes, against 0.92. Without silica, both were about twice as far off as predicting no change. Against internal photoemission, the conduction edges of insulators other than silica lay 0.5 eV too low on silicon, on average, and 0.5 eV too high on germanium. Barriers for holes were 0.7 eV too high on average, and Al₂O₃'s and HfO₂'s on silicon 0.9 to 2.3 eV too high. Nine of the alloy channels weren't compared, SiGe among them. The channel's gap, which the barrier for electrons subtracts, is unchecked, as are the density, the permittivity and the bonds.", "properties": {}}, "caveats": ["The potential feels no long-range field, and it sets where the ions near the interface end up, and so the interface's dipole. Melting eight pairs again in r²SCAN moved their mean barriers by up to 0.7 eV, and the standard errors leave that out.", "A stack has a gap if r²SCAN gives it over 0.3 eV at its one k-point. The others are averaged in, and the mean is unsound if they are the majority.", "By our own rule, a cell is partly crystallised if its cations' strongest Bragg peak is over half a perfect crystal's. Glassy ones have 0.15 to 0.4 of it, and some lie between.", "The hybrid's gaps of these glasses can miss those of real films by about 2 eV either way. Silica's is 9.9 eV against a measured 8.9 (Afanas'ev and Stesmans, 2000)."], "against_photoemission": "This very pair wasn't compared. In the check's MgO on Si, the insulator's conduction edge over the channel's valence edge is 0.80 eV below one group's measured value, and the barrier for holes is 0.31 eV above what follows from that group's gap of the insulator. This design may miss by another amount.", "this_stack": {"electron_barrier_ev": 0.936, "hole_barrier_ev": 4.972, "r2scan_gap_at_one_k_point_ev": 0.051}, "mean_of_all_stacks": {"electron_barrier_ev": 1.453, "hole_barrier_ev": 4.456, "percent_with_a_gap": 90.0}, "partly_crystallised": false, "strongest_bragg_peak_of_the_cations": 0.265, "mean_atom_of_the_channel_faces": {"bonds_to_insulator_anions": 2.062, "bonds_to_insulator_cations": 0.188, "bonds_along_the_face": 0.0, "share_with_under_four_bonds": 0.0}, "largest_force_left_ev_angstrom": 0.143, "quench_ps": 13.8, "structure_from_learned_potential": {"lattice_angstrom": [[10.88, 0.0, 0.0], [0.0, 10.88, 0.0], [0.0, 0.0, 32.298]], "sites_fractional": [["Si", 0.0327, 0.0022, 0.4206], ["Si", 0.2328, 0.2212, 0.4312], ["Si", 0.0221, 0.5182, 0.4165], ["Si", 0.2275, 0.7234, 0.4115], ["Si", 0.5254, 0.0261, 0.4204], ["Si", 0.741, 0.2306, 0.4268], ["Si", 0.5289, 0.5213, 0.424], ["Si", 0.7201, 0.7474, 0.4243], ["Si", 0.1319, 0.3656, 0.3818], ["Si", 0.3755, 0.1313, 0.3825], ["Si", 0.1305, 0.8751, 0.373], ["Si", 0.3825, 0.6151, 0.3784], ["Si", 0.6356, 0.3762, 0.383], ["Si", 0.883, 0.122, 0.3837], ["Si", 0.6245, 0.8816, 0.3774], ["Si", 0.8721, 0.6347, 0.3818], ["Si", 0.0009, 0.2491, 0.3388], ["Si", 0.2583, 0.0064, 0.3364], ["Si", 0.9952, 0.751, 0.3359], ["Si", 0.2519, 0.4928, 0.3374], ["Si", 0.5018, 0.2557, 0.3394], ["Si", 0.7566, 0.0028, 0.3377], ["Si", 0.4997, 0.7511, 0.3369], ["Si", 0.7532, 0.5032, 0.3385], ["Si", 0.125, 0.125, 0.2947], ["Si", 0.375, 0.375, 0.2947], ["Si", 0.125, 0.625, 0.2947], ["Si", 0.375, 0.875, 0.2947], ["Si", 0.625, 0.125, 0.2947], ["Si", 0.875, 0.375, 0.2947], ["Si", 0.625, 0.625, 0.2947], ["Si", 0.875, 0.875, 0.2947], ["Si", 0.0, 0.0, 0.2526], ["Si", 0.25, 0.25, 0.2526], ["Si", 0.0, 0.5, 0.2526], ["Si", 0.25, 0.75, 0.2526], ["Si", 0.5, 0.0, 0.2526], ["Si", 0.75, 0.25, 0.2526], ["Si", 0.5, 0.5, 0.2526], ["Si", 0.75, 0.75, 0.2526], ["Si", 0.125, 0.375, 0.2105], ["Si", 0.375, 0.125, 0.2105], ["Si", 0.125, 0.875, 0.2105], ["Si", 0.375, 0.625, 0.2105], ["Si", 0.625, 0.375, 0.2105], ["Si", 0.875, 0.125, 0.2105], ["Si", 0.625, 0.875, 0.2105], ["Si", 0.875, 0.625, 0.2105], ["Si", 0.0, 0.25, 0.1684], ["Si", 0.25, 0.0, 0.1684], ["Si", 0.0, 0.75, 0.1684], ["Si", 0.25, 0.5, 0.1684], ["Si", 0.5, 0.25, 0.1684], ["Si", 0.75, 0.0, 0.1684], ["Si", 0.5, 0.75, 0.1684], ["Si", 0.75, 0.5, 0.1684], ["Si", 0.125, 0.125, 0.1263], ["Si", 0.375, 0.375, 0.1263], ["Si", 0.125, 0.625, 0.1263], ["Si", 0.375, 0.875, 0.1263], ["Si", 0.625, 0.125, 0.1263], ["Si", 0.875, 0.375, 0.1263], ["Si", 0.625, 0.625, 0.1263], ["Si", 0.875, 0.875, 0.1263], ["Si", 0.0045, 0.9978, 0.0807], ["Si", 0.2432, 0.2551, 0.0842], ["Si", 1.0, 0.5002, 0.0846], ["Si", 0.2507, 0.7527, 0.0813], ["Si", 0.4933, 0.0103, 0.0853], ["Si", 0.7481, 0.2532, 0.0844], ["Si", 0.5004, 0.4999, 0.0794], ["Si", 0.7547, 0.7457, 0.0855], ["Si", 0.1183, 0.3761, 0.0404], ["Si", 0.3663, 0.1387, 0.0407], ["Si", 0.1359, 0.88, 0.034], ["Si", 0.3736, 0.6287, 0.0363], ["Si", 0.6422, 0.3816, 0.0363], ["Si", 0.8701, 0.1275, 0.0429], ["Si", 0.6221, 0.8739, 0.0501], ["Si", 0.8869, 0.6324, 0.0416], ["Si", 0.9707, 0.2676, 0.0001], ["Si", 0.2896, 0.9938, 0.9946], ["Si", 0.0239, 0.7336, 0.9959], ["Si", 0.2195, 0.5184, 0.9978], ["Si", 0.5627, 0.2397, 0.9866], ["Si", 0.7224, 0.0099, 0.0084], ["Si", 0.4973, 0.7816, 0.0016], ["Si", 0.7901, 0.4919, 0.9981], ["O", 0.3329, 0.2507, 0.8823], ["Mg", 0.7669, 0.7366, 0.9507], ["Si", 0.5817, 0.9085, 0.7721], ["O", 0.5244, 0.5988, 0.7735], ["O", 0.4621, 0.2614, 0.7706], ["O", 0.3862, 0.24, 0.558], ["Mg", 0.4484, 0.7116, 0.8118], ["Mg", 0.5172, 0.5963, 0.5171], ["O", 0.6618, 0.1906, 0.733], ["O", 0.1836, 0.926, 0.8875], ["O", 0.2119, 0.244, 0.7149], ["O", 0.7391, 0.817, 0.4693], ["O", 0.0827, 0.4541, 0.6497], ["Si", 0.8175, 0.849, 0.7234], ["Si", 0.2983, 0.83, 0.8816], ["Mg", 0.0186, 0.8531, 0.9018], ["Mg", 0.2998, 0.1722, 0.7682], ["Si", 0.2784, 0.1329, 0.687], ["Mg", 0.4346, 0.3092, 0.6112], ["O", 0.0652, 0.1962, 0.882], ["O", 0.2852, 0.266, 0.4761], ["O", 0.1175, 0.6218, 0.9784], ["O", 0.8207, 0.82, 0.6741], ["O", 0.534, 0.6484, 0.8644], ["Mg", 0.5895, 0.888, 0.4993], ["Mg", 0.3803, 0.337, 0.9357], ["O", 0.3829, 0.5006, 0.5442], ["Si", 0.9665, 0.4295, 0.6802], ["Mg", 0.7939, 0.2189, 0.6228], ["O", 0.9508, 0.2975, 0.8012], ["O", 0.6072, 0.0942, 0.9893], ["O", 0.823, 0.7309, 0.7547], ["O", 0.0041, 0.1887, 0.958], ["O", 0.9137, 0.6587, 0.5283], ["Mg", 0.5596, 0.1516, 0.5631], ["O", 0.2019, 0.6046, 0.5942], ["O", 0.619, 0.2971, 0.5295], ["Mg", 0.4489, 0.6494, 0.9277], ["O", 0.5755, 0.6186, 0.6777], ["Si", 0.9486, 0.1741, 0.9112], ["O", 0.6842, 0.9134, 0.7355], ["Mg", 0.4476, 0.4379, 0.7704], ["Mg", 0.9953, 0.4988, 0.5109], ["O", 0.355, 0.057, 0.723], ["Si", 0.046, 0.9516, 0.7686], ["Si", 0.8042, 0.5888, 0.5552], ["O", 0.667, 0.6264, 0.5458], ["O", 0.969, 0.4554, 0.4567], ["Mg", 0.5965, 0.8289, 0.8721], ["O", 0.8828, 0.3798, 0.9808], ["O", 0.2374, 0.8975, 0.5261], ["O", 0.6119, 0.2093, 0.6203], ["Mg", 0.7413, 0.3498, 0.7181], ["O", 0.4788, 0.9604, 0.4609], ["O", 0.9378, 0.4695, 0.8694], ["Mg", 0.1025, 0.0083, 0.5037], ["Si", 0.2427, 0.5419, 0.5499], ["O", 0.2997, 0.0681, 0.9499], ["Si", 0.7688, 0.9691, 0.9155], ["Mg", 0.7587, 0.6473, 0.6575], ["Si", 0.9437, 0.0953, 0.5622], ["O", 0.4193, 0.2394, 0.0034], ["Mg", 0.2282, 0.8691, 0.6497], ["O", 0.8332, 0.2035, 0.5532], ["O", 0.8652, 0.3221, 0.6703], ["Mg", 0.217, 0.1086, 0.8977], ["Mg", 0.4579, 0.6828, 0.7213], ["O", 0.1989, 0.4514, 0.8666], ["O", 0.7712, 0.4622, 0.7646], ["O", 0.6393, 0.8338, 0.812], ["O", 0.1328, 0.1043, 0.4438], ["O", 0.3786, 0.2082, 0.6589], ["O", 0.6466, 0.0385, 0.8999], ["O", 0.0695, 0.8017, 0.6243], ["O", 0.7686, 0.8341, 0.8935], ["O", 0.4894, 0.4761, 0.4699], ["Mg", 0.9486, 0.9222, 0.6423], ["O", 0.3283, 0.8178, 0.6029], ["Mg", 0.1713, 0.7839, 0.5735], ["O", 0.4407, 0.7656, 0.5159], ["O", 0.4591, 0.83, 0.7599], ["O", 0.6206, 0.6376, 0.4356], ["O", 0.9856, 0.8943, 0.8117], ["O", 0.5456, 0.2496, 0.9363], ["Mg", 0.931, 0.5536, 0.7514], ["O", 0.5729, 0.7408, 0.9589], ["O", 0.8934, 0.5602, 0.6868], ["O", 0.151, 0.8472, 0.7587], ["Mg", 0.0299, 0.6166, 0.6244], ["O", 0.9375, 0.963, 0.5393], ["O", 0.43, 0.4367, 0.8356], ["O", 0.8464, 0.5996, 0.6039], ["O", 0.7918, 0.2721, 0.4732], ["O", 0.1909, 0.0348, 0.6643], ["O", 0.9531, 0.7802, 0.9542], ["O", 0.1255, 0.6251, 0.4287], ["Si", 0.299, 0.7814, 0.5005], ["O", 0.3251, 0.7584, 0.6868], ["Mg", 0.552, 0.1989, 0.6799], ["O", 0.2158, 0.6664, 0.5198], ["O", 0.0003, 0.9207, 0.4614], ["Si", 0.2997, 0.3572, 0.8483], ["Mg", 0.0629, 0.2579, 0.7588], ["Mg", 0.48, 0.0173, 0.9349], ["Mg", 0.8061, 0.4343, 0.9093], ["Mg", 0.3055, 0.8865, 0.732], ["O", 0.6651, 0.4248, 0.8661], ["O", 0.6647, 0.2237, 0.8181], ["Mg", 0.4421, 0.3414, 0.5084], ["O", 0.0408, 0.6924, 0.8729], ["O", 0.8245, 0.2516, 0.9022], ["O", 0.6305, 0.1302, 0.4341], ["O", 0.2349, 0.3011, 0.8068], ["O", 0.146, 0.435, 0.5374], ["Mg", 0.1711, 0.5745, 0.9106], ["O", 0.4201, 0.4809, 0.6341], ["Mg", 0.7004, 0.6142, 0.785], ["O", 0.9333, 0.9433, 0.7325], ["O", 0.2807, 0.7941, 0.4522], ["O", 0.5408, 0.0428, 0.7865], ["Si", 0.4984, 0.4874, 0.6769], ["Mg", 0.4173, 0.9028, 0.5622], ["Si", 0.9522, 0.5997, 0.8452], ["O", 0.5644, 0.9828, 0.5491], ["O", 0.0276, 0.5989, 0.8011], ["Mg", 0.0559, 0.3439, 0.8451], ["O", 0.829, 0.4387, 0.5369], ["Si", 0.5885, 0.1837, 0.777], ["O", 0.4088, 0.8968, 0.9836], ["O", 0.4738, 0.4797, 0.9145], ["O", 0.8143, 0.6489, 0.8348], ["O", 0.7623, 0.9355, 0.9649], ["Mg", 0.8259, 0.8174, 0.816], ["O", 0.7606, 0.5548, 0.9525], ["O", 0.2941, 0.7732, 0.8343], ["Mg", 0.7919, 0.3541, 0.814], ["O", 0.0375, 0.4144, 0.7252], ["Mg", 0.1247, 0.7536, 0.812], ["O", 0.9156, 0.079, 0.612], ["Mg", 0.2141, 0.2617, 0.5353], ["Mg", 0.6502, 0.2216, 0.8819], ["Si", 0.5339, 0.4959, 0.8696], ["O", 0.2581, 0.4579, 0.9538], ["Mg", 0.8925, 0.8278, 0.5005], ["O", 0.0757, 0.1478, 0.5445], ["Mg", 0.2149, 0.4142, 0.694], ["Si", 0.7641, 0.3059, 0.5215], ["O", 0.2889, 0.7133, 0.9132], ["O", 0.9062, 0.0252, 0.9057], ["Mg", 0.3507, 0.6584, 0.6311], ["O", 0.5903, 0.3776, 0.6865], ["O", 0.3847, 0.4924, 0.7127], ["O", 0.4339, 0.8951, 0.8889], ["O", 0.1109, 0.0839, 0.7698]]}, "structure_after_r2scan": {"lattice_angstrom": [[10.88, 0.0, 0.0], [0.0, 10.88, 0.0], [0.0, 0.0, 32.298]], "sites_fractional": [["Si", 0.0286, 0.9993, 0.4194], ["Si", 0.2263, 0.2198, 0.4302], ["Si", 0.0165, 0.5182, 0.4162], ["Si", 0.2227, 0.7206, 0.411], ["Si", 0.52, 0.0248, 0.4209], ["Si", 0.7356, 0.227, 0.426], ["Si", 0.5242, 0.5176, 0.4232], ["Si", 0.7136, 0.7436, 0.4241], ["Si", 0.1269, 0.3654, 0.382], ["Si", 0.372, 0.1308, 0.3828], ["Si", 0.1288, 0.8735, 0.3724], ["Si", 0.3789, 0.6138, 0.3782], ["Si", 0.6338, 0.3745, 0.3826], ["Si", 0.8792, 0.1201, 0.3835], ["Si", 0.62, 0.8805, 0.378], ["Si", 0.8683, 0.635, 0.3817], ["Si", 0.9989, 0.2474, 0.3384], ["Si", 0.2572, 0.0057, 0.336], ["Si", 0.9933, 0.7493, 0.3356], ["Si", 0.2492, 0.4912, 0.3372], ["Si", 0.5001, 0.2539, 0.3391], ["Si", 0.7534, 0.0001, 0.3376], ["Si", 0.498, 0.7494, 0.3368], ["Si", 0.7517, 0.5024, 0.3381], ["Si", 0.125, 0.125, 0.2947], ["Si", 0.375, 0.375, 0.2947], ["Si", 0.125, 0.625, 0.2947], ["Si", 0.375, 0.875, 0.2947], ["Si", 0.625, 0.125, 0.2947], ["Si", 0.875, 0.375, 0.2947], ["Si", 0.625, 0.625, 0.2947], ["Si", 0.875, 0.875, 0.2947], ["Si", 0.0, 0.0, 0.2526], ["Si", 0.25, 0.25, 0.2526], ["Si", 0.0, 0.5, 0.2526], ["Si", 0.25, 0.75, 0.2526], ["Si", 0.5, 0.0, 0.2526], ["Si", 0.75, 0.25, 0.2526], ["Si", 0.5, 0.5, 0.2526], ["Si", 0.75, 0.75, 0.2526], ["Si", 0.125, 0.375, 0.2105], ["Si", 0.375, 0.125, 0.2105], ["Si", 0.125, 0.875, 0.2105], ["Si", 0.375, 0.625, 0.2105], ["Si", 0.625, 0.375, 0.2105], ["Si", 0.875, 0.125, 0.2105], ["Si", 0.625, 0.875, 0.2105], ["Si", 0.875, 0.625, 0.2105], ["Si", 0.0, 0.25, 0.1684], ["Si", 0.25, 0.0, 0.1684], ["Si", 0.0, 0.75, 0.1684], ["Si", 0.25, 0.5, 0.1684], ["Si", 0.5, 0.25, 0.1684], ["Si", 0.75, 0.0, 0.1684], ["Si", 0.5, 0.75, 0.1684], ["Si", 0.75, 0.5, 0.1684], ["Si", 0.125, 0.125, 0.1263], ["Si", 0.375, 0.375, 0.1263], ["Si", 0.125, 0.625, 0.1263], ["Si", 0.375, 0.875, 0.1263], ["Si", 0.625, 0.125, 0.1263], ["Si", 0.875, 0.375, 0.1263], ["Si", 0.625, 0.625, 0.1263], ["Si", 0.875, 0.875, 0.1263], ["Si", 0.0045, 0.9967, 0.0805], ["Si", 0.2425, 0.2542, 0.0841], ["Si", 0.0008, 0.4983, 0.084], ["Si", 0.2484, 0.754, 0.0817], ["Si", 0.4934, 0.0104, 0.0849], ["Si", 0.7495, 0.2507, 0.0844], ["Si", 0.5005, 0.4985, 0.08], ["Si", 0.7549, 0.7438, 0.0855], ["Si", 0.1142, 0.3689, 0.0397], ["Si", 0.3617, 0.1337, 0.0414], ["Si", 0.1307, 0.8753, 0.0338], ["Si", 0.3703, 0.6276, 0.0387], ["Si", 0.6396, 0.3781, 0.0381], ["Si", 0.8685, 0.1222, 0.0425], ["Si", 0.6192, 0.868, 0.0508], ["Si", 0.8829, 0.6277, 0.042], ["Si", 0.964, 0.2625, 0.999], ["Si", 0.2856, 0.9886, 0.996], ["Si", 0.0169, 0.7274, 0.9961], ["Si", 0.2151, 0.5191, 0.0009], ["Si", 0.5619, 0.2366, 0.9892], ["Si", 0.7179, 0.0045, 0.0093], ["Si", 0.4934, 0.7768, 0.0024], ["Si", 0.7849, 0.4868, 0.999], ["O", 0.3318, 0.241, 0.8852], ["Mg", 0.7554, 0.7295, 0.9522], ["Si", 0.5644, 0.8988, 0.7711], ["O", 0.5083, 0.5912, 0.7691], ["O", 0.4505, 0.2537, 0.7708], ["O", 0.3734, 0.2314, 0.5575], ["Mg", 0.4358, 0.7015, 0.8095], ["Mg", 0.5097, 0.5918, 0.5148], ["O", 0.6514, 0.1894, 0.7331], ["O", 0.1785, 0.9159, 0.8881], ["O", 0.1938, 0.2364, 0.7157], ["O", 0.7329, 0.8119, 0.4697], ["O", 0.0468, 0.4621, 0.6505], ["Si", 0.7962, 0.8334, 0.7242], ["Si", 0.2921, 0.8171, 0.8822], ["Mg", 0.0112, 0.849, 0.9023], ["Mg", 0.2873, 0.1694, 0.7698], ["Si", 0.2603, 0.1218, 0.6892], ["Mg", 0.4149, 0.2903, 0.6123], ["O", 0.057, 0.1814, 0.8797], ["O", 0.276, 0.2633, 0.476], ["O", 0.1096, 0.6134, 0.978], ["O", 0.8047, 0.8, 0.6748], ["O", 0.5405, 0.6308, 0.8548], ["Mg", 0.5828, 0.885, 0.4993], ["Mg", 0.3817, 0.3324, 0.9375], ["O", 0.3748, 0.4974, 0.5433], ["Si", 0.9316, 0.4162, 0.6789], ["Mg", 0.7767, 0.202, 0.621], ["O", 0.944, 0.3214, 0.8], ["O", 0.6053, 0.0914, 0.9901], ["O", 0.796, 0.723, 0.7575], ["O", 0.9956, 0.1858, 0.9557], ["O", 0.9069, 0.6508, 0.5307], ["Mg", 0.5472, 0.1457, 0.5619], ["O", 0.1921, 0.5991, 0.5933], ["O", 0.6092, 0.2907, 0.5293], ["Mg", 0.4125, 0.6138, 0.9436], ["O", 0.5351, 0.6096, 0.672], ["Si", 0.9402, 0.1636, 0.9093], ["O", 0.6615, 0.9012, 0.7326], ["Mg", 0.438, 0.4292, 0.7688], ["Mg", 0.9854, 0.492, 0.5107], ["O", 0.3312, 0.0481, 0.7266], ["Si", 0.0229, 0.9383, 0.7704], ["Si", 0.7929, 0.5806, 0.5554], ["O", 0.6566, 0.6201, 0.5457], ["O", 0.9594, 0.4568, 0.4563], ["Mg", 0.5827, 0.7998, 0.8731], ["O", 0.8744, 0.3735, 0.9788], ["O", 0.2297, 0.8946, 0.5259], ["O", 0.5948, 0.1984, 0.6207], ["Mg", 0.7181, 0.3606, 0.7165], ["O", 0.4722, 0.9624, 0.4623], ["O", 0.9399, 0.4654, 0.8758], ["Mg", 0.0953, 0.005, 0.5023], ["Si", 0.2346, 0.5379, 0.5489], ["O", 0.2935, 0.0596, 0.9505], ["Si", 0.755, 0.9611, 0.916], ["Mg", 0.7321, 0.6307, 0.6572], ["Si", 0.9319, 0.0854, 0.5612], ["O", 0.4157, 0.2331, 0.0038], ["Mg", 0.2082, 0.8608, 0.6493], ["O", 0.8217, 0.1945, 0.5525], ["O", 0.8491, 0.2961, 0.6672], ["Mg", 0.2113, 0.0987, 0.898], ["Mg", 0.4378, 0.6776, 0.7199], ["O", 0.1975, 0.4404, 0.8708], ["O", 0.7427, 0.4428, 0.7706], ["O", 0.6215, 0.8269, 0.8117], ["O", 0.127, 0.1022, 0.4434], ["O", 0.3642, 0.1894, 0.6606], ["O", 0.6352, 0.0373, 0.9028], ["O", 0.053, 0.7933, 0.6216], ["O", 0.751, 0.8259, 0.8945], ["O", 0.4825, 0.47, 0.4689], ["Mg", 0.9217, 0.9022, 0.6384], ["O", 0.3157, 0.8138, 0.6034], ["Mg", 0.1623, 0.7797, 0.5722], ["O", 0.4321, 0.7612, 0.5162], ["O", 0.4396, 0.8225, 0.7595], ["O", 0.6146, 0.6341, 0.4369], ["O", 0.967, 0.8818, 0.8141], ["O", 0.5525, 0.2601, 0.9396], ["Mg", 0.9233, 0.4804, 0.7674], ["O", 0.5569, 0.7286, 0.9585], ["O", 0.8258, 0.5155, 0.6912], ["O", 0.1321, 0.8386, 0.761], ["Mg", 0.0163, 0.6105, 0.6176], ["O", 0.9292, 0.9537, 0.538], ["O", 0.4245, 0.4232, 0.8355], ["O", 0.8303, 0.5913, 0.6048], ["O", 0.7862, 0.2686, 0.473], ["O", 0.1724, 0.024, 0.6667], ["O", 0.9455, 0.7729, 0.9542], ["O", 0.1208, 0.6239, 0.4296], ["Si", 0.2915, 0.7789, 0.5], ["O", 0.3018, 0.7514, 0.687], ["Mg", 0.5398, 0.1906, 0.6808], ["O", 0.2073, 0.664, 0.5195], ["O", 0.9957, 0.9168, 0.4604], ["Si", 0.2968, 0.3471, 0.851], ["Mg", 0.0366, 0.2392, 0.7562], ["Mg", 0.4706, 0.9998, 0.9347], ["Mg", 0.8001, 0.4234, 0.9122], ["Mg", 0.2832, 0.8776, 0.7326], ["O", 0.6588, 0.4098, 0.8672], ["O", 0.6513, 0.2062, 0.8191], ["Mg", 0.432, 0.3361, 0.5071], ["O", 0.0343, 0.6885, 0.8746], ["O", 0.8193, 0.243, 0.8982], ["O", 0.6254, 0.1282, 0.4356], ["O", 0.2255, 0.2883, 0.8112], ["O", 0.1369, 0.4309, 0.5373], ["Mg", 0.158, 0.5708, 0.9117], ["O", 0.3829, 0.4594, 0.6347], ["Mg", 0.683, 0.6026, 0.7871], ["O", 0.9103, 0.9283, 0.7348], ["O", 0.2751, 0.7925, 0.4519], ["O", 0.5263, 0.0349, 0.784], ["Si", 0.4632, 0.4754, 0.6765], ["Mg", 0.4071, 0.8972, 0.5623], ["Si", 0.945, 0.5918, 0.8489], ["O", 0.5567, 0.9751, 0.5506], ["O", 0.0214, 0.5829, 0.8051], ["Mg", 0.054, 0.3393, 0.8463], ["O", 0.8188, 0.4312, 0.5375], ["Si", 0.577, 0.175, 0.7767], ["O", 0.4062, 0.8933, 0.9843], ["O", 0.4692, 0.4768, 0.9127], ["O", 0.8073, 0.6365, 0.8373], ["O", 0.7524, 0.927, 0.9655], ["Mg", 0.8078, 0.8039, 0.8163], ["O", 0.7518, 0.5491, 0.9536], ["O", 0.2838, 0.7586, 0.8351], ["Mg", 0.773, 0.3366, 0.8185], ["O", 0.0112, 0.3939, 0.7223], ["Mg", 0.1119, 0.7441, 0.814], ["O", 0.8985, 0.063, 0.6104], ["Mg", 0.2029, 0.256, 0.534], ["Mg", 0.638, 0.2152, 0.884], ["Si", 0.53, 0.4875, 0.8683], ["O", 0.2757, 0.4711, 0.9571], ["Mg", 0.8888, 0.8198, 0.4986], ["O", 0.0643, 0.1408, 0.545], ["Mg", 0.1862, 0.4072, 0.693], ["Si", 0.7541, 0.299, 0.5209], ["O", 0.2826, 0.7035, 0.9148], ["O", 0.8945, 0.0152, 0.9061], ["Mg", 0.3406, 0.6529, 0.6311], ["O", 0.5604, 0.3715, 0.6877], ["O", 0.3545, 0.4827, 0.7133], ["O", 0.4268, 0.8842, 0.8879], ["O", 0.0796, 0.0742, 0.7716]]}, "definitions": "The barrier for holes is the channel's valence edge less the insulator's, and that for electrons is the insulator's conduction edge less the channel's. By our own rule, the glass's valence edge passes over one filled level for every 20 anions, which in oxides usually puts it 0.2 to 0.7 eV under the highest, and with nitrogen can put it further. Its conduction edge passes over up to as many empty levels that are spread over fewer than ten atoms.", "run_times": ["r²SCAN and HSE06 on the channel's crystal in our DFT code (8 atoms): 26 s on 16 vCPUs (Intel Xeon).", "melt, quench and vibrations of the glass with PET-MAD, 6 runs (124 atoms): 2,793 to 3,827 s each on 4 vCPUs (AMD EPYC).", "r²SCAN relaxation of the glass in our DFT code, 6 runs (124 atoms): 147 to 289 s each on 16 vCPUs (AMD EPYC, Intel Xeon).", "levels of the glass in our DFT code, once with HSE06 and twice with dielectric-dependent PBE0, 6 runs (124 atoms): 283 to 440 s each on 16 vCPUs (AMD EPYC, Intel Xeon).", "melt and quench of the insulator on the channel with PET-MAD, 10 runs (242 atoms): 721 to 1,336 s each on 16 vCPUs (AMD EPYC, Intel Xeon).", "r²SCAN relaxation of the stack in our DFT code, 10 runs (242 atoms): 90 to 285 s each on 16 vCPUs (AMD EPYC, Intel Xeon)."]}